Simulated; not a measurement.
{"formula": "SrGaGe", "space_group": "P6_3/mmc", "property": "electron–phonon coupling and superconductivity", "method": {"name": "Harmonic phonons and their coupling to the electrons by linear response in r²SCAN, without spin–orbit coupling, and then the isotropic Eliashberg equations, with an assumed μ* of 0.13, the conventional value (arXiv:cond-mat/9604124), which we take at the phonons' root mean square energy", "program": "dft", "known_error": "In our tests on 39 superconductors it gave 0.3 to 5.5 times the measured transition temperature, and typically 1.3 times, on 20 its λ was typically 1.5 times the value inferred from experiment, and a few metals that hardly superconduct, or don't, got transitions of up to 12 K."}, "notes": ["The mesh of phonons stands for a supercell 13 Å wide. The electrons' smearing of 0.4 eV, with which the phonons were calculated, can hide a weak charge-density wave. For the sums over the Fermi surface, the phonons and their coupling were interpolated onto a much denser mesh.", "Our own script gets the gap at 0 K, which is Δ and not 2Δ, from the isotropic transition by Mitrović's fit, the coherence length from that gap, and the penetration depth from λ and the plasma energy, as means over directions for a crystal without defects."], "caution": "The crystal's structure or ground state is in some doubt; see the notes after the results.", "structure": {"cell": {"a": 4.256, "c": 19.039}, "sites": [["Sr", "2a", 0, 0, 0], ["Sr", "2b", 0, 0, 0.25], ["Ga", "4f", "1/3", "2/3", 0.1437], ["Ge", "4f", "1/3", "2/3", 0.6122]], "relaxed_in": "r²SCAN", "starting_structure": "a calculated one from the Materials Project"}, "values": {"electron_phonon_coupling_lambda": 0.74, "lambda_by_the_element_that_moves": {"Sr": 0.21, "Ga": 0.35, "Ge": 0.17}, "three_lowest_branches_share_of_lambda_percent": 30, "most_strongly_coupled_share_of_the_zone_that_gives_half_of_lambda_percent": 44, "superconducting_temperature_K": 3.5, "superconducting_temperature_at_other_mu_star_K": {"0.10": 4.6, "0.16": 2.6}, "superconducting_temperature_anisotropic_K": 3.7, "superconducting_temperature_by_mcmillans_formula_K": 3.7, "superconducting_temperature_by_allen_and_dynes_formula_K": 3.9, "superconducting_gap_meV": 0.55, "gap_spread_percent": 38, "london_penetration_depth_nm": 91, "coherence_length_nm": 100, "sommerfeld_coefficient_with_phonon_enhancement_mJ_per_K2_per_mol_of_formula_units": 4.2, "states_of_both_spins_at_fermi_level_per_eV_per_atom": 0.34, "plasma_energy_eV": 2.9, "root_mean_square_fermi_speed_1e6_m_per_s": 0.48, "coupling_weighted_logarithmic_mean_phonon_energy_meV": 11, "coupling_weighted_root_mean_square_phonon_energy_meV": 12, "lambda_times_mean_square_phonon_energy_meV2": 110, "phonon_energy_below_which_half_of_lambda_lies_meV": 9.3, "highest_phonon_energy_meV": 30}, "measured": ["Measured on SrGaGe (alloy, P6/mmm): electron–phonon coupling constant 0.53 (by McMillan's formula, McMillan formula from Tc and Debye temperature)."], "ground_state": {"method": "r²SCAN", "program": "dft", "energy_above_hull_meV_per_atom": 0, "magnetic_order": "none"}, "notes_on_the_results": {"notes": ["The anisotropic transition temperature is from equations that let the gap vary over the Fermi surface, and follow the density of states away from the Fermi level. At a quarter of that temperature, the middle 90% of the states at the Fermi level have gaps of 0.48 to 0.69 meV, a spread of 38% of their mean.", "With an eighth of the points on the mesh for the Fermi surface, λ comes out 3% higher, and the transition 0.3 K higher. The full mesh's density of states is within 3% of the converged one. The phonons' own mesh wasn't refined. The phonons were calculated directly at none of the wavevectors that would double the primitive cell, so an instability there could be missed.", "The remaining notes are on the crystal's structure and ground state.", "Learned potentials relaxed some other structures of this formula and put them higher, and DFT didn't calculate them, so one may still be lower."]}, "run_times": {"this_property": ["r²SCAN single point, 2 runs (12 atoms): 8 s (54 k-points) and 16 s (432 k-points) on 4 vCPUs (AMD EPYC).", "r²SCAN relaxation (12 atoms, 162 k-points, 2 steps): 8 s on 16 vCPUs (AMD EPYC).", "r²SCAN DFPT electron–phonon coupling with its ground state, Boltzmann resistivity and Eliashberg equations (12 atoms, 243 k-points, 9-point q-mesh, 4,608-point fine k- and q-mesh): 39 min on 60 vCPUs (AMD EPYC).", "Together these used 39 vCPU-hours."]}}